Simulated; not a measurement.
{"formula": "NaNiP3O9", "space_group": "R3", "property": "electric field gradients and quadrupole couplings", "method": {"name": "r²SCAN+U (U = 2.4 eV on Ni)", "program": "our DFT code", "known_error": "In our tests on 74 crystals, none a known magnet or with a U, 83 quadrupole couplings lay typically 10% from the measured ones, but small ones can be far off, and in four salts with nearly degenerate d orbitals Fe's Mössbauer splittings were mostly 1.6 to 3 times too large."}, "notes": ["The gradients are for atoms at rest. Vzz is the tensor's principal value of largest size. A coupling is the size of eQVzz/h, for the isotope's tabulated quadrupole moment Q (Stone, IAEA, INDC(NDS)-0833, 2021). A site's number counts its element's sites in the structure's order.", "The gradient at Ni is less sure than the known error says. In our repeats of gradients over 0.3 × 10²¹ V/m² that passed our other checks, our DFT code's and VASP's sizes differed by over a quarter at 17 of 48 sites of Ni and 12 of 44 of Ir, against 4% of all others.", "The gradients are those of the magnetic state, whose order, uneven filling of the orbitals or slight distortion can give a site a gradient or an asymmetry that the structure's symmetry forbids. Where it makes a site's atoms differ, the largest is given. An NQR line leaves out the hyperfine field of that order, which would split it.", "The remaining notes are on the crystal's structure and ground state.", "In our tests on oxides of divalent Mn or Ni, the gap in r²SCAN with a U was mostly too narrow, by up to 1.8 eV.", "r²SCAN+U can choose the wrong magnetic order, or give one to a crystal that really has none."], "caution": "The crystal's structure or ground state is in some doubt; see the notes after the results.", "values": {"sites": {"Na": {"Vzz_1e21_V_per_m2": -0.72, "asymmetry": 0.0, "Vzz_axis": "along c", "isotope": "23Na", "quadrupole_coupling_size_MHz": 1.8, "highest_NQR_line_MHz": 0.901}, "Ni": {"Vzz_1e21_V_per_m2": 0.114, "asymmetry": 0.0, "isotope": "61Ni", "quadrupole_coupling_size_MHz": 0.446, "highest_NQR_line_MHz": 0.223}, "P": {"Vzz_1e21_V_per_m2": -7.89, "asymmetry": 0.54}, "O1": {"Vzz_1e21_V_per_m2": 12.7, "asymmetry": 0.62, "isotope": "17O", "quadrupole_coupling_size_MHz": 7.84, "highest_NQR_line_MHz": 2.21}, "O2": {"Vzz_1e21_V_per_m2": 8.69, "asymmetry": 0.49, "isotope": "17O", "quadrupole_coupling_size_MHz": 5.38, "highest_NQR_line_MHz": 1.55}, "O3": {"Vzz_1e21_V_per_m2": 8.47, "asymmetry": 0.45, "isotope": "17O", "quadrupole_coupling_size_MHz": 5.24, "highest_NQR_line_MHz": 1.52}}}, "structure": {"cell": {"a": 9.985, "c": 6.7}, "sites": [["Na", "3a", 0, 0, 0], ["Ni", "3a", 0, 0, 0.4717], ["P", "9b", 0.1109, 0.7655, 0.3444], ["O", "9b", 0.0608, 0.7158, 0.5699], ["O", "9b", 0.0769, 0.889, 0.2825], ["O", "9b", 0.1864, 0.0636, 0.6569]], "relaxed_in": "r²SCAN+U (U = 2.4 eV on Ni)", "starting_structure": "a calculated one from the Open Quantum Materials Database"}, "ground_state": {"method": "r²SCAN+U", "program": "our DFT code", "energy_above_hull_meV_per_atom": 20, "magnetic_order": "ferromagnetic", "kind_of_order_is_decided_in_this_method": false}, "notes_on_the_results": {"notes": ["The remaining notes are on the crystal's structure and ground state.", "The crystal lies 20 meV per atom above another structure of this formula, one from the Materials Project in space group Pcca.", "The magnetic order is undecided, since the lowest states are too close to rank with confidence."]}, "run_times": {"this_property": ["Our DFT code, r²SCAN+U single point with electric field gradients (14 atoms, 256 k-points, spin-polarised): 15 s on 16 vCPUs (AMD EPYC)."]}}